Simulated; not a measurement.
{"title": "NH₃ breaking the Ge–Ge back bond of (*Ge)₃GeH, on Ge(111), with one H on each top Ge atom", "sort": "cleavage of a back bond", "process": "chemical etching, by neutral molecules or atoms in a vacuum, with no ions, light or solvent", "equation": "(*Ge)₃GeH + NH₃(g) → (*Ge)₂GeH(NH₂) + *GeH", "notation": "A star marks an atom that is bound to the rest of the solid, a dot a dangling bond, and (g) one molecule or atom in the gas.", "surface": "Ge(111), with one H on each top Ge atom.", "molecules": ["NH₃, ammonia"], "series": [{"series": "A molecule breaks one of a surface atom's bonds (the proton's relay: none; the surface: Ge(111), with one H on each top Ge atom; the site: 1; the bond: to *Ge (a back bond); the atom's end groups: H; the atom's bonds to the solid: 3)", "what_changes": "the etchant", "here": "NH₃"}, {"series": "A molecule breaks one of a surface atom's bonds (the etchant: NH₃; the proton's relay: none; the atom's end groups: H; the atom's bonds to the solid: 3; the kind of bond: one to the solid)", "what_changes": "the surface and its site, and where an atom has unlike bonds the one that breaks", "here": "Ge(111), with one H on each top Ge atom; site 1; (*Ge)₃GeH; bond to *Ge (a back bond)"}], "method": {"slab": "The slab was cut from the bulk crystal, with 3 bilayers and an H-capped back. The lowest bilayer and its H are held. For this record DFT relaxed all but the 27 held atoms of the slab's 72 (Ge₅₄H₁₈), in a periodic cell of 12.00 by 12.00 Å at 120° (1.25 nm²) that is 25 Å high. The cell's sides and the held atoms' places were set beforehand, with our DFT code, another plane-wave PAW code.", "dft": "Plane-wave PAW DFT in VASP 6.6.1, with a cutoff of 500 eV, a 2×2 mesh of k-points shifted from Γ by 0.5 and 0.5 of a step, Gaussian smearing of 0.01 eV and a dipole correction. Each gas is one molecule in a box, at the same cutoff. The PAW datasets are VASP's Ge_GW, Ge_d, H_GW and N_GW_new, whose projectors are applied in real space on slabs. Of an element's two, the one with the d shell as valence is for its atoms in the bonds that the search named, those that leave, those bound to N, O or F before the step, and a gas's. Structures were converged on r²SCAN+rVV10's own forces, to 0.03 eV/Å unless a doubt says otherwise, by our optimiser, in which a learned potential only chooses the next point. Each energy is then a single point from a fresh start, with its total moment held at a whole number. Where a closed shell on a slab had orbitals that polarise easily, or a narrow gap, a start with opposed moments was tried too, and a triplet if that won, if the gap was narrow or, in r²SCAN+rVV10, if one atom had filled and empty levels close together. A molecule with a small gap was tried at other total moments. Other methods began from r²SCAN+rVV10's moments, and on a slab kept an open shell's total. The lowest state is given, and that search can miss a lower one. The values in HSE06-D3(BJ), rev-vdW-DF2 and RPBE are such single points on r²SCAN+rVV10's structures, and not those methods' own minima or saddles. RPBE has no dispersion term, so can put a state that dispersion binds, as it does a large adsorbed molecule, far too high. Short launches in RPBE start each run, seed its spins, and print the charges of r²SCAN+rVV10's orbitals, which they then hold still. Their energies and forces, of which VASP can warn, aren't used. HSE06's exact exchange is on VASP's coarser grid (PRECFOCK = Fast), which by an estimate puts about 1% of such cases off by 0.02 to 0.05 eV, or over 10% of a small value.", "search": "Paths were searched with the potential PET-MAD (PET-MAD-S 1.6, learned from r²SCAN without spin), with D3(BJ) added. From 3 choices of reacting atoms it relaxed 100 poses with the bonds half made, tried to climb from 6 of them to saddles, and drove the bonds from 10 other starts, and found 10 paths, repeats included. One of the lowest paths was then tried in DFT. Each saddle has a negative curvature in DFT, and was followed down on both sides. A lower path, or another reaction altogether, may exist. Any barrier between the gas and the path's start wasn't searched for in DFT. Beside those counts, a second search from 26 new starts, with another learned potential, offered DFT no further path. The lowest product was also sought by a second search, from new starts.", "clusters": "A value “on a cluster” is the slab's in HSE06-D3(BJ), plus the named method's less HSE06-D3(BJ)'s on H19Ge7N, which is cut from each structure around the reacting atoms, with H on its 13 cut bonds. A gas is its own cluster. Those runs are PySCF's, all-electron and scalar-relativistic (X2C), with density fitting and no counterpoise correction. The functionals are in x2c-TZVPPall with added diffuse functions, and the VV10 and rVV10 terms are evaluated on densities that were converged without them. Whatever the cluster leaves out, such as most of a molecule's binding by dispersion, stays the hybrid's. As a test of the cut, the change from r²SCAN+rVV10 to HSE06-D3(BJ) in the barrier differs by 0.01 eV between cluster and slab, or 0% of that value. In six steps of deposition, ωB97M-V's values on a cluster lay a mean 0.07 eV (6%) from its values on the whole slab in our DFT code, mostly binding more, and 0.19 eV (25%) for one adsorption.", "zero_point_terms": "They are harmonic, from the vibrations of 14 atoms at and around the reacting bonds, with all the others held. DFT's are from central differences of 0.03 Å, which soften the turning of an X–H, so that a free H₂'s or HF's reads up to about 200i cm⁻¹. "}, "known_errors": ["Where 17 saddles from the same search were set against experiments, mostly for small molecules on silicon and metals, r²SCAN+rVV10's energy from the gas was off by 0.38 eV on average (70% of their mean size), and too low in 16. Against seven measured activation energies of eliminations from silanes, halodisilanes and germanes in the gas, r²SCAN+rVV10 with zero-point terms was off by 0.18 eV on average (8%), and missed our mark on the changes between like reactions (0.28 eV off, or about 100% of their mean size). On those molecules ωB97M-V (7%) and CCSD(T) (5%) met our marks. The highest step of one atom's removal didn't predict the measured activation energies of eight whole etches of Si and SiO₂, and missed our mark. Three of those, all by halogens or their atoms, had a stage for which no path to a stable product was found, and the other five were off by 0.8 eV on average (about 80%). These checks, and any counts of repeated searches, are from calculations in our DFT code, another code. The quickest 26 of 28 steps that were searched afresh in both codes had the same sort of outcome, though in one a search found only a part of the path. Their r²SCAN+rVV10 barriers and other energies differed by a mean 0.018 eV (under 2%), and by at most 0.05 eV but for two reaction energies (0.13 and 0.28 eV), whose searches probably found different products. The other 2 weren't compared.", "In a random 44 steps with a whole barrier, a harder search from another seed moved that by a mean 0.04 eV (3%), and lowered no highest saddle by over 0.05 eV, but in two it found only a barrier 0.3 or 0.5 eV (5 or 48%) higher. Of eight with a partial or stray path, it lowered one by 1.05 eV (75% of those barriers' mean). Of 11 with no barrier, it gave a saddle in one. ", "Energies are electronic ones, extrapolated to no smearing, with no zero-point, thermal or entropy terms and no spin–orbit coupling. They hold for this slab and coverage, and the slab's size wasn't varied for this case."], "reacting_bonds": {"mechanism_searched": "The reacting Ge atom gains NH₂, and the Ge atom from which it parts gains H.", "site_and_mechanism": "directly", "bonds_to_form": ["Ge46–N73", "Ge39–H74"], "bonds_to_break": ["N73–H74", "Ge46–Ge39"]}, "outcome": "One saddle was found on the path.", "values": [{"quantity": "barrier", "definition": "The energy of the saddle less that of the path's start.", "eV": {"r²SCAN+rVV10": 2.06, "HSE06-D3(BJ)": 2.14, "rev-vdW-DF2": 2.04, "RPBE": 2.34, "ωB97M-V on a cluster": 2.23}, "agreement": "The slab's 3 methods with dispersion span 0.10 eV, or 5% of r²SCAN+rVV10's value.", "zero_point_term_to_add_eV": {"r²SCAN+rVV10": -0.11}}, {"quantity": "saddle's energy from the gas", "definition": "The energy of the saddle less that of the reactants apart. It's negative where the saddle lies below the gas's level.", "eV": {"r²SCAN+rVV10": 1.93, "HSE06-D3(BJ)": 2.0, "rev-vdW-DF2": 1.9, "RPBE": 2.44, "ωB97M-V on a cluster": 2.08}, "agreement": "The slab's 3 methods with dispersion agree on the sign, and span 0.10 eV, or 5% of r²SCAN+rVV10's value. RPBE, without dispersion, has the same sign as r²SCAN+rVV10.", "zero_point_term_to_add_eV": {"r²SCAN+rVV10": -0.08}}, {"quantity": "reverse barrier", "definition": "The energy of the saddle less that of the path's end.", "eV": {"r²SCAN+rVV10": 0.73, "HSE06-D3(BJ)": 0.74, "rev-vdW-DF2": 0.7, "RPBE": 0.76, "ωB97M-V on a cluster": 0.87}, "agreement": "The slab's 3 methods with dispersion span 0.04 eV, or 5% of r²SCAN+rVV10's value.", "zero_point_term_to_add_eV": {"r²SCAN+rVV10": -0.05}}, {"quantity": "largest rise", "definition": "Each method's own largest rise from one state to a later one, between the reactants and the products, among the states that it calculated. In r²SCAN+rVV10 it's from the path's start to the saddle.", "eV": {"r²SCAN+rVV10": 2.06, "HSE06-D3(BJ)": 2.14, "rev-vdW-DF2": 2.04, "RPBE": 2.44, "ωB97M-V on a cluster": 2.23}, "agreement": "The slab's 3 methods with dispersion span 0.10 eV, or 5% of r²SCAN+rVV10's value.", "zero_point_term_to_add_eV": {"r²SCAN+rVV10": -0.11}}, {"quantity": "adsorption energy", "definition": "The energy of the path's start less that of the reactants apart. It's negative where the gas binds, before it reacts. Only places near the reacting sites were searched.", "eV": {"r²SCAN+rVV10": -0.14, "HSE06-D3(BJ)": -0.14, "rev-vdW-DF2": -0.14, "RPBE": 0.1, "ωB97M-V on a cluster": -0.15}, "agreement": "The slab's 3 methods with dispersion agree on the sign, and span 0.00 eV, or 0% of r²SCAN+rVV10's value. RPBE, without dispersion, has the opposite sign to r²SCAN+rVV10.", "zero_point_term_to_add_eV": {"r²SCAN+rVV10": 0.03}}, {"quantity": "reaction energy", "definition": "The energy of the path's end less that of the reactants apart. It's negative where the step releases energy. The product is the minimum in which this path ends, and may not be the lowest.", "eV": {"r²SCAN+rVV10": 1.2, "HSE06-D3(BJ)": 1.26, "rev-vdW-DF2": 1.2, "RPBE": 1.68, "ωB97M-V on a cluster": 1.22}, "agreement": "The slab's 3 methods with dispersion agree on the sign, and span 0.06 eV, or 5% of r²SCAN+rVV10's value. RPBE, without dispersion, has the same sign as r²SCAN+rVV10.", "zero_point_term_to_add_eV": {"r²SCAN+rVV10": -0.03}}], "rate_constants": {"about": "log₁₀ of rates in s⁻¹ over one saddle at one site, by harmonic transition-state theory. Each takes its method's energies, and r²SCAN+rVV10's quantum vibrations of the atoms that the zero-point terms cover, with those under 50 cm⁻¹ raised to that. The spread is that of the methods with dispersion. It isn't the whole error, since tunnelling, other paths, anharmonic motion and the other atoms' entropy are left out. None is given where a barrier is too low for the theory, or from a molecule that the method binds by under 3kT. They haven't been checked against measurements, and aren't rates of growth or etching.", "tables": [{"of": "From the gas over the saddle. It's for a free site and an ideal gas at 1 Torr, and holds while adsorbed molecules mostly desorb again. None is given where they would mostly fill the site.", "rates": [{"celsius": 25, "log10_per_second": {"r²SCAN+rVV10": -28.6, "HSE06-D3(BJ)": -29.8, "rev-vdW-DF2": -28.2, "RPBE": -37.2, "ωB97M-V on a cluster": -31.2}, "spread_in_decades": 3.0}, {"celsius": 250, "log10_per_second": {"r²SCAN+rVV10": -15.2, "HSE06-D3(BJ)": -15.9, "rev-vdW-DF2": -15.0, "RPBE": -20.1, "ωB97M-V on a cluster": -16.7}, "spread_in_decades": 1.7}, {"celsius": 600, "log10_per_second": {"r²SCAN+rVV10": -7.9, "HSE06-D3(BJ)": -8.3, "rev-vdW-DF2": -7.8, "RPBE": -10.9, "ωB97M-V on a cluster": -8.8}, "spread_in_decades": 1.0}]}, {"of": "From the path's start over the saddle. The molecule can desorb instead, so this doesn't rank gases by how readily they react.", "rates": [{"celsius": 25, "log10_per_second": {"r²SCAN+rVV10": -22.2, "HSE06-D3(BJ)": -23.5, "rev-vdW-DF2": -21.8, "RPBE": null, "ωB97M-V on a cluster": -25.0}, "spread_in_decades": 3.2}]}, {"of": "Backwards from the path's end over the saddle.", "rates": [{"celsius": 25, "log10_per_second": {"r²SCAN+rVV10": 1.2, "HSE06-D3(BJ)": 1.1, "rev-vdW-DF2": 1.7, "RPBE": 0.8, "ωB97M-V on a cluster": -1.1}, "spread_in_decades": 2.8}, {"celsius": 250, "log10_per_second": {"r²SCAN+rVV10": 6.3, "HSE06-D3(BJ)": 6.2, "rev-vdW-DF2": 6.5, "RPBE": 6.0, "ωB97M-V on a cluster": 4.9}, "spread_in_decades": 1.6}, {"celsius": 600, "log10_per_second": {"r²SCAN+rVV10": 8.9, "HSE06-D3(BJ)": 8.9, "rev-vdW-DF2": 9.1, "RPBE": 8.8, "ωB97M-V on a cluster": 8.1}, "spread_in_decades": 1.0}]}]}, "notes": ["A separate search over sites and conformers found no product of this equation alone that lies more than 0.05 eV below this path's."], "states": {"about": "All of these are r²SCAN+rVV10's, unless a key names another method. An atom's number is its place in the cell, and a bonded neighbour is any atom within about 1.3 times the sum of the covalent radii, which at a saddle can be a mere contact. Energies count from the surface before the step, with any arriving gas far away. An imaginary wavenumber is from DFT's curvature along a direction that the optimiser's model gave, so its size is roughly a lower limit. Stiff vibrations are the harmonic ones above 1300 cm⁻¹, of the atoms around the reacting bonds alone. A slab's gap and edges are those of the whole thin slab at its k-points, surface states and underside included, so they aren't the material's own. Those points omit Γ, so they can overstate even the slab's gap, and serve only to compare states. Where a molecule has no bound empty level, its LUMO is a state of its box. The dipole is the whole cell's, and is positive where its positive end is on top. Bader's charges are left out where their basins were doubtful, and on a slab with covalent bonds between like atoms, where their signs can mislead. Hirshfeld's are on another scale, and are usually several times smaller. ", "in_order": [{"state": "the surface before the step", "is": "a minimum", "lengths_Å": {"Ge46–Ge39": 2.44}, "stiff_vibrations_per_cm": [2039, 2061, 2065], "bonded_neighbours_Å": {"Ge39": "Ge46 2.44, Ge54 2.44, Ge48 2.44, Ge30 2.44", "Ge46": "H64 1.54, Ge40 2.44, Ge39 2.44, Ge37 2.44"}, "hirshfeld_charges_e": {"Ge39": 0.0, "Ge46": 0.06}, "gap_eV": {"r²SCAN+rVV10": 1.49, "HSE06-D3(BJ)": 1.82}, "band_edges_from_the_vacuum_eV": {"r²SCAN+rVV10": {"highest_filled": -4.69, "lowest_empty": -3.21}, "HSE06-D3(BJ)": {"highest_filled": -4.86, "lowest_empty": -3.04}}, "dipole_e_Å": 0.0}, {"state": "the arriving gas", "is": "a molecule of NH₃", "lengths_Å": {"N73–H74": 1.01}, "stiff_vibrations_per_cm": [1663, 1665, 3449, 3570, 3574], "bonded_neighbours_Å": {"N73": "H75 1.01, H74 1.01, H76 1.01", "H74": "N73 1.01"}, "hirshfeld_charges_e": {"N73": -0.3, "H74": 0.1}, "homo_lumo_gap_eV": {"r²SCAN+rVV10": 6.21, "HSE06-D3(BJ)": 6.75}}, {"state": "the path's start", "is": "a minimum", "energy_eV": -0.14, "lengths_Å": {"Ge46–N73": 3.73, "Ge39–H74": 4.06, "N73–H74": 1.02, "Ge46–Ge39": 2.44}, "stiff_vibrations_per_cm": [1651, 1655, 2059, 2076, 2080, 3433, 3560, 3563], "bonded_neighbours_Å": {"Ge39": "Ge46 2.44, Ge54 2.44, Ge48 2.44, Ge30 2.47", "Ge46": "H64 1.54, Ge40 2.43, Ge37 2.44, Ge39 2.44", "N73": "H74 1.02, H76 1.02, H75 1.02", "H74": "N73 1.02"}, "hirshfeld_charges_e": {"Ge39": 0.02, "Ge46": 0.06, "N73": -0.27, "H74": 0.1}, "gap_eV": {"r²SCAN+rVV10": 1.48, "HSE06-D3(BJ)": 1.82}, "dipole_e_Å": 0.28}, {"state": "the saddle", "is": "a saddle", "energy_eV": 1.93, "lengths_Å": {"Ge46–N73": 1.9, "Ge39–H74": 1.64, "N73–H74": 1.48, "Ge46–Ge39": 3.54}, "angles_deg": {"H74–N73–Ge46": 83, "Ge39–Ge46–N73": 61, "N73–H74–Ge39": 174, "Ge46–Ge39–H74": 29}, "imaginary_wavenumber_per_cm": 669, "stiff_vibrations_per_cm": [1379, 1536, 2033, 2037, 2043, 3458, 3568], "bonded_neighbours_Å": {"Ge39": "H74 1.64, Ge30 2.41, Ge54 2.41, Ge48 2.41", "Ge46": "H64 1.55, N73 1.90, Ge37 2.43, Ge40 2.43", "N73": "H76 1.01, H75 1.01, Ge46 1.90", "H74": "Ge39 1.64"}, "hirshfeld_charges_e": {"Ge39": -0.03, "Ge46": 0.19, "N73": -0.22, "H74": -0.02}, "gap_eV": {"r²SCAN+rVV10": 1.46, "HSE06-D3(BJ)": 1.8}, "dipole_e_Å": 0.24}, {"state": "the path's end", "is": "a minimum", "energy_eV": 1.2, "lengths_Å": {"Ge46–N73": 1.85, "Ge39–H74": 1.54, "N73–H74": 2.59, "Ge46–Ge39": 3.58}, "stiff_vibrations_per_cm": [1548, 1997, 2047, 2072, 2081, 3486, 3579], "bonded_neighbours_Å": {"Ge39": "H74 1.54, Ge30 2.39, Ge48 2.41, Ge54 2.42", "Ge46": "H64 1.55, N73 1.85, Ge40 2.46, Ge37 2.47", "N73": "H76 1.01, H75 1.01, Ge46 1.85", "H74": "Ge39 1.54"}, "hirshfeld_charges_e": {"Ge39": 0.04, "Ge46": 0.2, "N73": -0.29, "H74": -0.08}, "gap_eV": {"r²SCAN+rVV10": 1.55, "HSE06-D3(BJ)": 1.88}, "dipole_e_Å": 0.05}]}, "structures": {"about": "Positions in Å of the reacting groups and the atoms that hold them, with the vacuum along +z. The minima and saddles are r²SCAN+rVV10's. The slab is periodic in its plane, so two bonded atoms may be printed a cell apart.", "the path's start": "Ge30 4.00 4.62 11.66; Ge37 2.01 8.08 14.04; Ge39 4.00 4.62 14.13; Ge40 6.00 8.08 14.04; Ge46 4.01 6.95 14.85; Ge48 6.02 3.45 14.85; Ge54 1.99 3.45 14.85; H64 4.01 7.05 16.39; N73 4.02 4.62 17.76; H74 4.06 3.65 18.07; H75 4.84 5.08 18.15; H76 3.21 5.04 18.20", "the saddle": "Ge30 4.01 4.63 11.60; Ge37 1.95 8.14 14.12; Ge39 4.00 4.65 14.01; Ge40 6.05 8.14 14.12; Ge46 4.00 7.90 15.40; Ge48 5.94 3.44 14.78; Ge54 2.06 3.45 14.78; H64 4.00 9.09 16.39; N73 4.01 6.41 16.58; H74 4.02 5.65 15.31; H75 4.84 6.33 17.16; H76 3.17 6.30 17.14", "the path's end": "Ge30 4.00 4.56 11.50; Ge37 2.01 8.16 14.15; Ge39 4.02 4.52 13.89; Ge40 6.01 8.16 14.15; Ge46 4.02 7.72 15.52; Ge48 6.01 3.53 14.82; Ge54 2.02 3.53 14.80; H64 4.03 8.92 16.50; N73 4.12 6.33 16.73; H74 4.01 6.04 14.16; H75 3.77 6.60 17.64; H76 3.69 5.45 16.46"}, "run_times": ["search for the step's paths with the learned potential PET-MAD and D3(BJ) (76 atoms): 905 s on 16 vCPUs (AMD EPYC).", "starts for a second search with the learned potential PET-MAD and D3(BJ) (76 atoms): 210 s on 8 vCPUs (AMD EPYC).", "searches for saddles and their ends with a learned potential, and not DFT (76 atoms): 39 s on one shared H100.", "search for the lowest product with the learned potential PET-MAD and D3(BJ) (76 atoms): 276 s on 16 vCPUs (AMD EPYC).", "first guesses at the step's saddles with the learned potential PET-MAD and D3(BJ) (76 atoms): 222 s on 16 vCPUs (AMD EPYC).", "relaxations with a learned potential, and not DFT (76 atoms): 11 s on one shared H100.", "checks of the proposed structures with the learned potential PET-MAD and D3(BJ) (76 atoms): 20 s on 8 vCPUs (AMD EPYC).", "single points of a molecule or a capped cluster in HSE06-D3(BJ), ωB97M-V, r²SCAN+rVV10, in a triple-zeta basis, in PySCF, 4 runs (23 to 27 atoms): 222 to 299 s each on 16 vCPUs (AMD EPYC).", "single points of a molecule or a capped cluster in HSE06-D3(BJ), ωB97M-V, r²SCAN+rVV10, in a triple-zeta basis, in PySCF (4 atoms): 16 s on 8 vCPUs (AMD EPYC)."]}